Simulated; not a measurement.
{"formula": "CaAgAu4In2", "space_group": "R-3m", "property": "electric field gradients and quadrupole couplings", "method": {"name": "r²SCAN", "program": "dft", "known_error": "These runs use's own PAW data, which differ from the ground state's."}, "notes": ["The gradients are for atoms at rest. Vzz is the tensor's principal value of largest size. A coupling is the size of eQVzz/h, for the isotope's tabulated quadrupole moment Q (Stone, IAEA, INDC(NDS)-0833, 2021). A site's number counts its element's sites in the structure's order.", "Spin–orbit coupling is left out, which can move the gradients at and beside Au and In. In our tests it moved some heavy elements' by next to nothing, and Bi's in Bi₂Se₃ by over half."], "caution": "Some of these results are doubtful; see the notes after them.", "structure": {"cell": {"a": 4.699, "c": 25.799}, "sites": [["Ca", "3a", 0, 0, 0], ["Ag", "3b", 0, 0, 0.5], ["Au", "6c", 0, 0, 0.128], ["Au", "6c", 0, 0, 0.3906], ["In", "6c", 0, 0, 0.2452]], "relaxed_in": "r²SCAN", "starting_structure": "a calculated one from the Alexandria database"}, "values": {"sites": {"Ca": {"Vzz_1e21_V_per_m2": 0.03}, "Ag": {"Vzz_1e21_V_per_m2": 0.45, "asymmetry": 0.0}, "Au1": {"Vzz_1e21_V_per_m2": 5.69, "asymmetry": 0.0, "Vzz_axis": "along c (towards a neighbouring In)", "isotope": "197Au", "quadrupole_coupling_size_MHz": 75.3, "highest_NQR_line_MHz": 37.7}, "Au2": {"Vzz_1e21_V_per_m2": 3.51, "asymmetry": 0.0, "Vzz_axis": "along c (towards a neighbouring Ag)", "isotope": "197Au", "quadrupole_coupling_size_MHz": 46.4, "highest_NQR_line_MHz": 23.2}, "In": {"Vzz_1e21_V_per_m2": 8.46, "asymmetry": 0.0, "isotope": "115In", "quadrupole_coupling_size_MHz": 158, "highest_NQR_line_MHz": 26.3}}}, "ground_state": {"method": "r²SCAN", "program": "dft", "energy_above_hull_meV_per_atom": 79, "magnetic_order": "none"}, "notes_on_the_results": {"notes": ["By Löwdin's projections in the DFT code, Au1's d orbitals hold 9.73 electrons, and dxy + dx²−y² − (dxz + dyz)/2 − dz² is 0.00, with z along the axis of Vzz; Au2's d orbitals hold 9.70 electrons, and dxy + dx²−y² − (dxz + dyz)/2 − dz² is −0.05, with z along the axis of Vzz. These counts move charge from anions to cations, so they compare only between sites with like neighbours, and to about 0.03 electron. A positive imbalance makes Vzz more positive, but uneven p orbitals, which aren't counted, often outweigh it.", "The gradient at Au1 and Au2 is less sure than the known error says. Those of linear gold(I) were 11 to 38% too small, and those of square-planar gold(III) up to 1.9 mm/s off, most of all where the measured one is near zero.", "At Ca, Ag and In, a coarser mesh of k-points may change the gradient by up to a quarter, or by 0.04 × 10²¹ V/m² where it is small.", "At Ca the asymmetry comes out as 0.00, and 43Ca's coupling and highest NQR line as 0.033 and 0.007 MHz. Only Vzz is given as a value, and it shows only that the gradient is near zero, since in a metal so small a one may be mostly the k-mesh's noise."]}, "run_times": {"this_property": ["r²SCAN single point with electric field gradients (8 atoms, 2,916 k-points): 2.3 min on 4 vCPUs (Intel Xeon).", "r²SCAN single point with electric field gradients on a coarser k-mesh as a check (8 atoms, 1,323 k-points): 32 s on 4 vCPUs (Intel Xeon).", "r²SCAN single point (8 atoms, 578 k-points): 32 s on 4 vCPUs (Intel Xeon).", "Together these used 14 vCPU-minutes."]}}